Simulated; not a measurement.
{"formula": "BaAsO3", "space_group": "P1", "property": "Bader charges", "method": {"name": "r²SCAN, with Bader's analysis of the density", "program": "our DFT code", "known_error": "In our tests on over 100 crystals, our DFT code's and VASP's mean charges of an element differed by 0.01 e in the median, and by about 0.3 e at most, in perchlorates, where our DFT code's match a calculation with all the electrons."}, "notes": ["Sites are numbered by element in the order of the structure's list, and are given only where an element's atoms differ by 0.05 e or more.", "A Bader charge is not an oxidation state: in a salt it's usually smaller, and in an alloy it also counts how the atoms share the space.", "Our own script averages the atoms' charges, and gives any maximum of the density on a bond between two like atoms of a non-metal or metalloid to those atoms.", "The remaining notes are on the crystal's structure and ground state.", "The gap in r²SCAN is typically 20 to 30% too narrow, by our tests."], "caution": "The crystal's structure or ground state is in some doubt; see the notes after the results.", "structure": {"cell": {"a": 5, "b": 5.598, "c": 7.344, "alpha": 107.99, "beta": 108.16, "gamma": 89.46}, "sites": [["Ba", "1a", 0, 0, 0], ["Ba", "1a", 0.2046, 0.6677, 0.465], ["As", "1a", 0.5173, 0.4903, -0.0176], ["As", "1a", 0.6367, 0.1814, 0.5643], ["O", "1a", 0.2998, 0.0994, 0.3915], ["O", "1a", 0.3439, 0.6889, 0.8653], ["O", "1a", 0.3907, 0.4021, 0.1387], ["O", "1a", 0.5147, 0.2047, 0.7962], ["O", "1a", 0.7669, 0.8968, 0.5734], ["O", "1a", 0.8583, 0.6039, 0.0954]], "relaxed_in": "r²SCAN", "starting_structure": "a calculated one from the Open Quantum Materials Database"}, "values": {"mean_charges_e": {"Ba": 1.66, "As": 2.22, "O": -1.29}, "charges_of_unlike_sites_e": {"As1": 2.78, "As2": 1.65}, "mean_basin_volumes_Å3": {"Ba": 25.9, "As": 14.8, "O": 17.2}}, "ground_state": {"method": "r²SCAN", "program": "our DFT code", "energy_above_hull_meV_per_atom": 81, "magnetic_order": "none"}, "notes_on_the_results": {"notes": ["The remaining notes are on the crystal's structure and ground state.", "The crystal's relaxation moved far from the starting structure."]}, "run_times": {"this_property": ["Our DFT code, r²SCAN single point with Bader charges (10 atoms, 240 k-points): 13 s on 16 vCPUs (AMD EPYC)."]}}